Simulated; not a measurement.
{"formula": "Y3Mg3Pt2Au", "space_group": "P-62m", "property": "Mössbauer parameters", "of": {"nucleus": "197Au"}, "method": {"name": "r²SCAN", "program": "dft", "known_error": "Those of linear gold(I) were 11 to 38% too small, and those of square-planar gold(III) up to 1.9 mm/s off, most of all where the measured one is near zero."}, "notes": ["Spin–orbit coupling is left out, which can move the gradients at and beside Pt and Au. In our tests it moved some heavy elements' by next to nothing, and Bi's in Bi₂Se₃ by over half.", "The line was fitted to shifts from −1.47 to +2.45 mm/s, so one outside that range may be further off."], "values": {"sites": {"Au": {"isomer_shift_mm_per_s": null, "quadrupole_splitting_mm_per_s": 0.88, "Vzz_1e21_V_per_m2": 8.29, "asymmetry": 0, "Vzz_axis": "along c"}}}, "structure": {"cell": {"a": 7.437, "c": 4.061}, "sites": [["Y", "3f", 0.4159, 0, 0], ["Mg", "3g", 0.7505, 0, 0.5], ["Pt", "2d", "1/3", "2/3", 0.5], ["Au", "1a", 0, 0, 0]], "relaxed_in": "r²SCAN", "starting_structure": "a calculated one from the Open Quantum Materials Database"}, "ground_state": {"method": "r²SCAN", "program": "dft", "energy_above_hull_meV_per_atom": 10, "magnetic_order": "none"}, "notes_on_the_results": {"notes": ["The parameters are for atoms at rest. Velocities are for the γ ray of 77.3 keV. The splitting has the sign of eQVzz, for the ground level's tabulated quadrupole moment Q of +547 mb (Stone, IAEA, INDC(NDS)-0833, 2021).", "At Au the isomer shift comes out as +6.45 mm/s.", "By Löwdin's projections in the DFT code, Au's d orbitals hold 9.73 electrons, and dxy + dx²−y² − (dxz + dyz)/2 − dz² is −0.04, with z along the axis of Vzz. These counts move charge from anions to cations, so they compare only between sites with like neighbours, and to about 0.03 electron. A positive imbalance makes Vzz more positive, but uneven p orbitals, which aren't counted, often outweigh it.", "The isomer shift is against a source in Pt, from the density at the nucleus by a straight line that is fitted to the measured shifts of 12 sites. It misses those by nearly a fifth of their range, so the shift isn't given as a value."]}, "run_times": {"this_property": ["r²SCAN single point with electric field gradients (9 atoms, 2,420 k-points): 77 s on 4 vCPUs (Intel Xeon).", "r²SCAN single point with electric field gradients on a coarser k-mesh as a check (9 atoms, 1,296 k-points): 69 s on 4 vCPUs (Intel Xeon).", "r²SCAN single point (9 atoms, 588 k-points): 31 s on 4 vCPUs (AMD EPYC).", "Together these used 12 vCPU-minutes."]}}